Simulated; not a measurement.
{"formula": "Ga3VO7", "space_group": "R3m", "property": "point defect", "of": {"defect": "Ga vacancy"}, "method": {"name": "r²SCAN supercell at one k-point, searched from several starting structures in PBEsol, corrected for its size, and set against HSE06's band edges", "program": "VASP 6.6.1, with our DFT code for the band edges and the permittivity, and pydefect 0.10.1 for the correction"}, "notes": ["Charges from +3 to −3 were calculated, in a supercell of 66 atoms whose images lie 9.6 Å apart. There, at one mean-value k-point, away from Γ, VASP relaxed 61 defect structures with PBEsol, and then, with r²SCAN, the best at each charge that the defect held. A relaxation stops, often at its first step in the second functional, once it is predicted to gain under 4 meV more in the first or 8 meV in the second, and that gain is counted. One that runs out of steps may have up to 50 meV left. The size correction (after Kumagai and Oba) uses a static permittivity of 8.5 to 10.7 by axis.", "Each charge's spin was chosen at a k-point that splits degenerate levels, and in PBEsol unless another came close there, so a higher one may be the true one. Only the nearest neighbours are listed, so longer bonds may be left out.", "The remaining notes are on the crystal's structure and ground state.", "In our tests on thirteen oxides of pentavalent V, the gap in r²SCAN was from 13% narrower than the measured one to 30% wider, and more often wider."], "caution": "Some of these results are doubtful; see the notes after them.", "structure": {"cell": {"a": 8.074, "c": 6.941}, "sites": [["Ga", "9b", 0.1253, 0.8747, 0], ["V", "3a", 0, 0, 0.594], ["O", "3a", 0, 0, 0.8521], ["O", "9b", 0.2031, 0.7969, 0.774], ["O", "9b", 0.2201, 0.7799, 0.1869]], "relaxed_in": "r²SCAN", "starting_structure": "a calculated one, made by putting other elements into a structure from the Materials Project or the Crystallography Open Database and relaxing it with the learned potential PET-OMat"}, "values": {"stable_charges": null, "transition_levels": null, "formation_energy_with_fermi_level_at_valence_band_top_eV": null, "formation_energy_with_fermi_level_in_mid_gap_eV": null}, "ground_state": {"method": "r²SCAN", "program": "our DFT code", "energy_above_hull_meV_per_atom": 22, "magnetic_order": "none"}, "notes_on_the_results": {"notes": ["The band edges are HSE06's, by our DFT code, 5.0 eV apart. Aligned by the mean electrostatic potential, HSE06's valence-band top lies 0.77 eV below r²SCAN's, and its conduction-band bottom 0.54 eV above r²SCAN's, whose gap is 3.68 eV with the supercell's settings. Unless it is said below, a deep level stays put while those edges move, so its depth changes by that edge's shift.", "The defect's levels aren't settled, since at a charge of +3 a run didn't finish or didn't settle.", "The study goes on without counting those runs of the defect, so none of the numbers below is settled. Started from the distortion around one of the defect's states, the perfect supercell falls by 0.17 eV in PBEsol, and each state's energy may hold a gain of that kind. As the Fermi level rises through the gap, the defect's charge goes from +3 to +2, then +1, then −1, then −3. (+3/+2) lies 0.70 eV above the valence-band top and 4.30 eV below the conduction-band bottom. (+2/+1) lies 1.14 eV above the valence-band top and 3.86 eV below the conduction-band bottom. (+1/−1) lies 2.18 eV above the valence-band top and 2.81 eV below the conduction-band bottom. It takes more than one electron at once (negative U), and there the charge 0 lies 0.37 eV higher. (−1/−3) lies 2.67 eV above the valence-band top and 2.33 eV below the conduction-band bottom. It takes more than one electron at once (negative U), and there the charge −2 lies 0.13 eV higher.", "At a charge of −3, its 5 nearest O (at first 1.86 to 2.03 Å away) move by up to 0.6 Å outwards and 0.1 Å inwards. At a charge of −1, its 5 nearest O (at first 1.86 to 2.03 Å away) move by up to 0.5 Å outwards and 0.2 Å inwards, and two O have formed a bond of 1.42 Å. At a charge of +1, one O atom nearby moves 2.2 Å, into the empty site, and then has 1 O at 1.42 Å, while one other O atom moves 1.5 Å, and 3 atoms have between them formed 2 O–O bonds of 1.42 to 1.47 Å. At a charge of +2, with one unpaired electron and 61% of the atoms' spin on one O, one O atom nearby moves 2.2 Å, into the empty site, and then has 1 O at 1.40 Å, while one other O atom moves 1.4 Å, and 3 atoms have between them formed 2 O–O bonds of 1.40 to 1.44 Å. At a charge of +3, with two unpaired electrons and 80% of the atoms' spin on three O, one O atom nearby moves 2.3 Å, into the empty site, and then has 1 O at 1.42 Å, while one other O atom moves 1.6 Å towards the site, and 3 atoms have between them formed 2 O–O bonds of 1.31 to 1.42 Å.", "Formation energy, not settled: 4.58 eV with the Fermi level in mid-gap (0.88 eV at the valence-band top and −2.57 eV at the conduction-band bottom), under the conditions of growth that favour the defect most, with a chemical potential, counted from the element at 0 K, of −3.57 eV for Ga, in equilibrium with O₂ gas at 1000 K and 1 bar and solid Ga₂O₃ from the Materials Project. Under the conditions that favour it least, it costs 0.89 eV more. Where the energy is below zero, the defect would form until it had moved the Fermi level. These energies put the crystal 22 meV per atom above its competing phases of other formulas, which is within the functional's error, so it is taken as level with them, which narrows the chemical potentials' range or fixes them.", "At a charge of −3 the defect can capture a hole from the valence-band top, which frees 2.54 eV. Its luminescence isn't settled, since its levels aren't, so these numbers are only for information. The atoms then move, by 5.1 amu^½ Å in mass-weighted distance, and give 0.68 eV to phonons, so the emission peaks at 1.85 eV. Of that relaxation, 0.26 eV is the correction for the cell's size, mostly for the ions' polarisation beyond it. The motion and its forces are only those within the cell. By the forces that set off that motion, the phonons' mean energy is 37 meV, and so the Huang–Rhys factor is 19. That makes the band 0.37 eV wide at half its height in the cold, and 0.48 eV at 300 K. The two states' parabolas cross 1.3 eV up, which is the classical barrier to capture without light. Any error in HSE06's gap passes into these energies. This capture is at the level (−2/−3), 2.54 eV above the valence-band top and 2.46 eV below the conduction-band bottom. That isn't among the levels above, since the state at a charge of −2 misses being stable by 0.13 eV where it comes nearest. In that state, with one unpaired electron and 72% of the atoms' spin on one O, its 5 nearest O (at first 1.86 to 2.03 Å away) move by up to 0.7 Å outwards and 0.1 Å inwards.", "At a charge of +3, +2, +1, 0 and −1 at least one starting structure didn't settle, or rearranged the whole cell, and is left out. At a charge of −1 or above, the vacancy's holes can bond the anions around it in many ways. So further starting structures brought those anions together, or moved one towards the empty site. The most promising new structures, if any, were also relaxed in r²SCAN, and count where it finds them clearly lower. A still lower one isn't ruled out."], "on_the_method": {"known_error": "This sort of defect wasn't checked systematically, but donors' levels deeper than 0.1 eV were 0.4 eV from measured ones on average, and anion vacancies' 0.6 eV; formation energies were 0.5 eV off for Schottky and Frenkel pairs, nearly all in halides, and a like calculation of neutral oxygen vacancies was 0.8 eV off."}}, "run_times": {"this_property": ["Our DFT code, r²SCAN single point (11 atoms, 100 k-points): 4 s on 4 vCPUs (Intel Xeon 6975P-C).", "Our DFT code, HSE06 single point with band energies (11 atoms, 54 k-points, bands at 3 k-points): 33 s on 16 vCPUs (AMD EPYC).", "Our DFT code, r²SCAN single point with band energies (11 atoms, 175 k-points, bands at 4 k-points): 9 s on 4 vCPUs (AMD EPYC).", "Our DFT code, r²SCAN DFPT Γ-point phonons, permittivity and Born charges with their ground state (11 atoms, 100 k-points, further k-points of its own for the field's response): 16 s on 16 vCPUs (AMD EPYC).", "pydefect, finite-size charge corrections, 67 runs: 2 to 4 s each on 4 vCPUs, summing to 2.9 min.", "Its runs, timed or not, include those on the perfect crystal, and any on an element, but not those behind its hull of competing phases."]}}